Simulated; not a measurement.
{"formula": "Mn7SiO12", "space_group": "I4_1/acd", "property": "the elastic constants, and the bulk, shear and Young's moduli, in HSE06+D3", "method": {"name": "small strains in HSE06, starting from the crystal as relaxed in HSE06+D3", "program": "dft", "run_in": "HSE06+D3", "as_run": ["The DFT code strained the relaxed crystal in HSE06+D3. Its stresses aren't corrected for its coarse k-mesh, since we make no such correction for a magnetic insulator."], "by_quantity": ["bulk modulus, elastic constant C₁₁, elastic constant C₁₂, elastic constant C₁₃, elastic constant C₃₃, elastic constant C₄₄, elastic constant C₆₆, isotropic Poisson's ratio, isotropic shear modulus, isotropic Young's modulus: HSE06+D3; near a switch in D3"], "in_general": "The crystal is relaxed in HSE06, with D3 dispersion if its ground state is in HSE06+D3 or has layers, chains or molecules, and strained slightly along each independent direction, in its magnetic order. Each cell's atoms are relaxed on a coarse k-mesh, and r²SCAN's change of stress on a fine one corrects for that, except in magnetic, correlated or nearly gapless insulators. The moduli are Hill's means at 0 K. The DFT code relaxes the crystal and each strained cell's atoms, and gives the stresses. Our own scripts combine them and fit the constants."}, "notes": ["The DFT code strained the relaxed crystal in HSE06+D3. Its stresses aren't corrected for its coarse k-mesh, since we make no such correction for a magnetic insulator."], "caution": "Some of these results are doubtful; see the notes after them.", "structure": {"origin_choice": 2, "cell": {"a": 9.384, "c": 18.571}, "sites": [["Mn", "8b", 0, 0.25, 0.125], ["Mn", "16c", 0, 0, 0], ["Mn", "16e", 0.0348, 0, 0.25], ["Mn", "16f", 0.2323, 0.4823, 0.125], ["Si", "8a", 0, 0.25, 0.375], ["O", "32g", 0.0772, 0.1334, 0.9254], ["O", "32g", 0.1045, 0.0993, 0.6953], ["O", "32g", 0.1451, 0.0728, 0.0566]], "relaxed_in": "HSE06+D3", "starting_structure": "a measured one from the Crystallography Open Database"}, "values": {"bulk_modulus_in_HSE06+D3_in_GPa": "198 (near a switch in D3)", "shear_modulus_in_HSE06+D3_in_GPa": "79 (near a switch in D3)", "Young's_modulus_in_HSE06+D3_in_GPa": "209 (near a switch in D3)"}, "notes_on_the_results": {"notes": ["Elastic constants in GPa (atoms relaxed under strains of about 1%, x along a and y in the plane of a and b): C₁₁ = 295, C₁₂ = 141, C₁₃ = 145, C₃₃ = 337, C₄₄ = 84.9, C₆₆ = 61.9.", "A polycrystal, by Hill's mean: bulk modulus 198 GPa, shear modulus 78.7 GPa, Young's modulus 209 GPa, Poisson's ratio 0.32."], "on_the_method": {"caveats": ["D3's coefficients change steeply with this crystal's size, which may have given it a false cell, energy, modulus or magnetic order."]}}, "run_times": {"this_calculation": ["HSE06+D3 relaxation in a fixed cell for the elastic constants, 5 runs (80 atoms, 4 k-points, spin-polarised): from 88 s (5 steps) to 2.6 min (7 steps) on 32 vCPUs, summing to 9.7 min."]}}